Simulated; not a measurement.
{"formula": "Pd2AuZn4", "space_group": "I4/mmm", "property": "optical response and colour of a metal", "method": {"name": "r²SCAN", "program": "dft", "known_error": "In our tests on 21 metals, its reflectance near 633 nm missed the measured one by 4 percentage points in the median, but by 19 to 28 in copper, TiN and AuAl₂, and in an earlier test by 38 in VN."}, "notes": ["The spectrum is that of independent particles, without local fields or spin–orbit coupling. The free electrons' damping isn't calculated, but taken as 0.1 eV. The transitions between bands are smeared by 0.1 eV, and their lifetimes, which would smooth peaks and dips, are left out.", "A reflectance is a flat surface's at normal incidence, and the colour is that of its mirror reflection in daylight. They and ε are means over polarisations. The film is free-standing and has that mean ε, and the sunlight is AM1.5G. The sphere is far smaller than the wavelength, and a value for a range is a mean over photon energy.", "The lowest plasmon is taken as the first energy at which ε₁ rises through zero with an ε₂ under 2, or under 5 if that zero is sharp. The strongest peak of energy loss can lie far higher. Over 8 eV ε₁ often grazes zero, so the plasmon can be many eV wide, and another zero could have counted. Its energy hasn't been tested against measurement."], "values": {"unscreened_plasma_energy_of_free_electrons_eV": 6.06, "least_unscreened_plasma_energy_over_polarisations_eV": 4.8, "polarisation_of_plasmon_and_onset": "across c", "lowest_plasmon_eV": 11.6, "interband_onset_eV": null, "reflectance_percent": {"450 nm": 52, "550 nm": 76, "633 nm": 81, "650 nm": 81}, "permittivity_at_633_nm": {"ε1": -16, "ε2": 8.0}, "interband_ε2": {"0.5 eV": 123, "0.75 eV": 61, "1 eV": 36, "1.25 eV": 21, "1.5 eV": 17, "2 eV": 7.0, "3 eV": 6.4, "5 eV": 4.8}, "plasmonic_quality_−ε1/ε2_at_633_nm": 2.0, "colour_CIELAB": {"L*": 89, "a*": -2, "b*": 18, "C*": 18}, "sunlight_absorbed_by_an_opaque_piece_percent": 23, "daylight_through_a_10_nm_film_percent": 45, "width_of_hyperbolic_range_eV": 0.0, "absorption_of_a_small_sphere_in_water_um2_per_um3": {"400 to 700 nm": 30, "700 to 1350 nm": 2.4}, "mean_interband_ε2_from_800_to_2500_nm": 45}, "structure": {"cell": {"a": 6.117, "c": 5.914}, "sites": [["Pd", "4c", 0, 0.5, 0], ["Au", "2a", 0, 0, 0], ["Zn", "8f", 0.25, 0.25, 0.25]], "relaxed_in": "r²SCAN", "starting_structure": "a calculated one from the Alexandria database"}, "ground_state": {"method": "r²SCAN", "program": "dft", "energy_above_hull_meV_per_atom": 59, "magnetic_order": "none"}, "notes_on_the_results": {"notes": ["The free electrons' plasma energy is 6.06 eV (6.6 across c and 4.8 along c). The plasmon is given for light polarised across c, where the crystal conducts best. That polarisation's ε₁ first rises through zero at 5.94 eV, but with an ε₂ of 4.2 that is too damped to count as a plasmon. With such a loss a zero counts only if its width is under a fifth of its energy, and this one's width is 4.80 eV. The lowest zero that is sharp, or has little loss, is the plasmon at 11.60 eV.", "Up to 8 eV, the mean ε₂ of the transitions between bands has a local peak of 7.4 at 3.9 eV. For light polarised across c, the ε₂ of the transitions between bands is already over 1 at 0.3 eV, the lowest energy that is looked at, so no onset is given. A clear window, in which it stays under 1 just above the plasmon, is looked for only where the plasmon lies under 5 eV.", "At 633 nm, by axis, ε is −18 + 6.4i across c and −11 + 11i along c. Depending on the polarisation, it reflects 87% across c and 70% along c, a contrast of 17 points.", "The absorption of a small sphere of it in water has no strong, clear peak between 0.5 and 5 eV, but rises to 81 μm² per μm³ by 5 eV. The sphere's plasmon needs ε₁ near −3.5 and a small ε₂.", "From 6.97 eV to 8 eV, the highest that is looked at, ε₁ is negative for one polarisation and positive for another, and that is the widest of several such stretches. But to count as hyperbolic it has to be larger in size than ε₂ in both, and no such range is 0.05 eV wide. Within that stretch it comes nearest at 7.16 eV, where ε is −0.26 + 3.6i across c and 0.23 + 3.6i along c."]}, "run_times": {"this_property": ["r²SCAN single point with independent-particle optics (7 atoms, 500 k-points, 98 bands, k·p interpolation between the k-points): 95 s on 4 vCPUs (Intel Xeon)."]}}